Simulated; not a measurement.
{"defect": "a dangling bond on Si, backed by three O", "passivant": "H", "place": "4.3 Å into the amorphous SiO₂ from interface 2, strained Si₀.₇₅Ge₀.₂₅(110) under SiO₂", "stack": "SiO₂ on strained Si₀.₇₅Ge₀.₂₅(110)", "series": ["one dangling bond's passivants (at H127, a dangling bond on Si, backed by three O) in a stack of SiO₂ on strained Si₀.₇₅Ge₀.₂₅(110), by the passivant", "H on the dangling bonds in a stack of SiO₂ on strained Si₀.₇₅Ge₀.₂₅(110)", "H, at the dangling bond that H127 leaves in a stack of SiO₂ on Si(110), and in stacks of the same bonding, by the channel's share of Ge"], "model": "The clean cell has 231 atoms and is 10.9 × 11.5 Å in the plane. It repeats 19 Å of Si₀.₇₅Ge₀.₂₅ and 12 Å of amorphous SiO₂, with no vacuum. In the plane the Si₀.₇₅Ge₀.₂₅ has r²SCAN's lattice constant of Si (a = 5.444 Å). The alloy has its share of Ge in each plane, at random, but its atoms that bond to the film's anions are all Si, and so are those that bear H. Its band edges are those of a 16-atom cell, which in r²SCAN lay within 0.06 eV (about 10% of the gap) of the mean of six random 64-atom ones. The film is one small, fully bonded network of about 2.3 g/cm³, which stands in for the glass. The channel's atoms with one, two and three bonds to O number 10, 1 and 0 at interface 1, and 10, 0 and 0 at interface 2. The cell has the bonds of a model of SiO₂ on Si(110). That is one of 48 networks that were annealed by switching bonds under a model of springs, with six H atoms on chosen sorts of site. The learned potential PET-MAD relaxed the lowest, and r²SCAN chose among eight for a low energy, a clean gap, a small field in the channel and a usual density. The cell was aged until 47 anneals and pushes with PET-MAD proposed nothing that r²SCAN put 0.01 eV lower. r²SCAN then relaxed its atoms and its period. A real interface has many local structures, and this is only one.", "method": "Plane-wave PAW DFT in our DFT code, with waves that fade out about a cutoff of 510 eV and end at 561, the one k-point (¼, ¼, ¼) and 0.01 eV of Gaussian smearing. The meta-GGA r²SCAN and the screened hybrid HSE06 each relaxed all the atoms, at a fixed lattice. The learned potential PET-MAD, which knows no charge, relaxed 22 starts of the bare defect and 13 with the passivant, and proposed their forms. Rough neutral single points, and then the relaxed states' orbitals, suggested which charges could be stable with the Fermi level between about -1.6 and 2.5 eV on HSE06's scale below. No charge past ±4 was tried, nor past ±2 in a cell that differs from the clean one only by an O atom or an added H. r²SCAN relaxed the likeliest forms, and any that were built by rule, with the charge +1, 0 or −1 when bare and 0 with the passivant. In each charge that the passivated one held, it also relaxed any new form among the lowest two that another learned potential found from those forms and 32 or more distortions. HSE06 relaxed the lowest of them, and further starts. Each charge's lowest state was then solved again with a free spin and a search for lower electronic states. A charge counts only if it stays at the defect, and its periodic images are removed by this study's own solution of Komsa and Pasquarello's model for layered dielectrics. The single points are only of the charges that HSE06 holds. So small a cell can't show a shallow level. A layer's band edges are calculated apart, in the same functional on a k-mesh, and lined up by the potential at its inner atoms. They are the bulk material's, and lack a thin layer's confinement, though a monolayer's are those of the lone sheet. A crystal's have r²SCAN's shift from spin–orbit coupling, which nothing else has, and a glass's lie in the tails of its bands. No energy has vibrations or temperature.", "known_errors": "Against 10 measured activation energies of H₂'s reaction with dangling bonds and of the H's loss, with zero-point terms, HSE06 was 0.35 eV off on average (16% of their size). That missed our marks, but beat predicting no change between like cases. The others' mean misses were: HISS 0.36 eV (17%), r²SCAN 0.39 eV (18%). At the Si and Ge of a channel, its barriers counted from H₂ in the gas were on average 0.33 eV too low (21%), and its energies to free an H atom 0.48 eV too high (18%). Some of the measured barriers count from H₂ dissolved in the oxide, which could move that first error by 0.1 eV (6%) either way. Those are all in Si, SiGe, SiC or SiO₂, and no other material's, passivant's or step's energy was checked. r²SCAN's anharmonic X–H stretches were on average 2.6% from 12 measured ones, some of them on free surfaces. That failed our check, as it did no better between like cases than predicting no change. Against 10 measured levels of dangling bonds at Si and SiC under SiO₂, HSE06 was 0.58 eV off on average (28% of the gap). That failed our check, as it did no better between like cases than predicting no change. On Si its +1/0 levels were on average 0.31 eV too low (28%), and its 0/−1 levels 0.13 eV too high (12%). On SiC those of a C adatom over a second-layer C, which may not be the measured centre, were 2.01 eV too high (62%). Against 46 measured levels of main-group defects in bulk crystals, placed in the middle of such stacks' channels, HSE06 gave a value for 43, and was 0.13 eV off on average (7% of the gap). That missed our marks, but beat predicting no change between like cases. Against 24 measured levels of transition metals placed likewise, HSE06 was 0.18 eV off on average (13% of the gap). That passed our check. Against 9 measured levels in insulators, which are less surely assigned, HSE06 gave a value for 7, and was 0.54 eV off on average (8% of the insulator's calculated gap), mostly too low. That missed our marks, but beat predicting no change between like cases. Against 36 measured valence offsets at insulators, HSE06 was 0.73 eV off on average (36% of their size), mostly too low. That missed our marks, but beat predicting no change between like cases. HSE06's isotropic hyperfine couplings were a median of 22% from 9 measured ones. That missed our marks, but beat predicting no change between like cases. A 4×4 k-mesh moved r²SCAN's formation energies of seven defects by up to 0.03 eV (about 1%) in a stack on Si that is 12 Å wide, and a Si vacancy's by 0.18 eV (about 5%) in one of 11 Å. The search for forms had one round unless the method says two, and it can miss a lower one, above all in a glass. After one round, a harder search put some charge over 0.1 eV lower in r²SCAN in 18 of 70 random defects, by 0.55 eV on average (19% of those formation energies) and up to 1.3. After two, a third round did so in 8 of 50 others, by 0.47 eV on average (23% of those formation energies) and up to 1.0. A state with fewer than two unpaired electrons had our DFT code's light search for lower electronic states, and its standard one lowered none of 180 such states. In 139 defects, VASP's r²SCAN levels on the same structures differed by 0.02 eV on average (0.8% of the first layer's HSE06 gap). In 73 cases drawn at random, a wider search from another seed found a passivated form over 0.1 eV lower in r²SCAN for 21, by up to 3.44 eV (74% of its binding energy). In 69 cases, VASP's r²SCAN binding energy on the same structures differed by 0.03 eV on average (0.5%).", "notes": ["The passivated site is the clean stack's own, which was built round this H.", "In each charge the search preferred forms in which the passivant stays as a cap on that atom. One with other bonds can be lower.", "The lone interstitial: In HSE06's charge +1 it brings the new bond O128–H232.", "Bare: In r²SCAN the search found a lower electronic state for charge −1, whose energy is given without a relaxation of its own.", "Bare: The defect may have further levels in its own layer's wider gap, since a charge whose orbital lies in the bands of Si₀.₇₅Ge₀.₂₅ can't be kept on it here.", "Bare: At a level outside the gap of Si₀.₇₅Ge₀.₂₅, one of the two charges would in time give its carrier to those bands. It stays at the defect here, since this thin cell's gap is wider or its own atoms hold it.", "With the passivant: No other charge was run, as no form had an orbital at the defect that could take one in that range. This cell can't show a shallow level.", "With the passivant: The defect may have further levels in its own layer's wider gap, since a charge whose orbital lies in the bands of Si₀.₇₅Ge₀.₂₅ can't be kept on it here.", "Bare: In a separate study of the same states, a cell of twice the area moved HSE06's level +1/0 by -0.12 eV (13% of the gap). So the levels aren't converged to better than that."], "conventions": "Edges, levels and orbitals count from each functional's own valence edge of Si₀.₇₅Ge₀.₂₅, where that layer comes nearest to the bare defect, though a lone interstitial inside that layer counts from the edge at its own place. A built-in field makes that edge vary with depth, which moves any energy that changes the charge. A binding energy is what it takes to remove the passivant, and a reaction energy is negative where passivation gives energy off. An energy at an edge or at mid-gap has the Fermi level there in Si₀.₇₅Ge₀.₂₅, and each defect in its lowest held charge. Atoms keep their numbers in the clean stack, added ones follow those, and z runs across the layers. Each near atom is at its periodic image nearest the defect, so a bond may cross the cell's edge. An IAO charge is an atom's charge in our DFT code's intrinsic atomic orbitals.", "band_edges_eV": {"HSE06": {"Si₀.₇₅Ge₀.₂₅": {"valence": 0.0, "conduction": 0.9}, "amorphous SiO₂": {"valence": -3.86, "conduction": 3.61}}, "HISS": {"Si₀.₇₅Ge₀.₂₅": {"valence": 0.0, "conduction": 1.16}, "amorphous SiO₂": {"valence": -4.38, "conduction": 4.16}}, "TASK": {"Si₀.₇₅Ge₀.₂₅": {"valence": 0.0, "conduction": 0.82}, "amorphous SiO₂": {"valence": -3.62, "conduction": 4.88}}, "r²SCAN": {"Si₀.₇₅Ge₀.₂₅": {"valence": 0.0, "conduction": 0.55}, "amorphous SiO₂": {"valence": -3.26, "conduction": 3.1}}, "G₀W₀ from HSE06, in the bulk crystal, on HSE06's scale, with no like correction to the defect's levels": {"known_error": "G₀W₀'s edges aren't shown to be better than the hybrids'. It has no vertex terms or vibrations, its gap of Si is 1.41 eV, or 26% over the 1.12 measured at room temperature, and a start from r²SCAN made seven crystals' gaps 6 to 15% narrower.", "Si₀.₇₅Ge₀.₂₅": {"valence": -0.55, "conduction": 0.61}}}, "binding_energy_eV": {"against a free H atom": {"with both in charge 0": {"HSE06": 4.25, "HISS": 4.32, "r²SCAN": 4.25}, "at the valence edge": {"HSE06": 3.68, "HISS": 3.53, "r²SCAN": 3.96}, "at mid-gap": {"HSE06": 4.12, "HISS": 4.11, "r²SCAN": 4.24}, "at the conduction edge": {"HSE06": 4.25, "HISS": 4.32, "r²SCAN": 4.25}}, "against interstitial H, as found at one place 5.2 Å into the amorphous SiO₂": {"at the valence edge, where HSE06 gives that the charge +1": {"HSE06": 2.29, "r²SCAN": 2.83}, "at mid-gap, where HSE06 gives that the charge +1": {"HSE06": 3.19, "r²SCAN": 3.38}, "at the conduction edge, where HSE06 gives that the charge +1": {"HSE06": 3.75, "r²SCAN": 3.67}}}, "reaction_energy_at_mid-gap_eV": {"exchanging atoms with H₂ molecules": {"HSE06": -1.86, "HISS": -1.85, "r²SCAN": -1.9}}, "effect on the gap of Si₀.₇₅Ge₀.₂₅": {"bare, it has a deep level in the gap; with the passivant, it is neutral across the gap": ["HSE06", "HISS", "r²SCAN"]}, "lowest_held_charges_as_the_Fermi_level_rises_through_that_gap": {"bare": {"HSE06": ["+1", "0"], "HISS": ["+1", "0"], "TASK": ["0"], "r²SCAN": ["+1", "0"]}, "passivated": {"HSE06": ["0"], "HISS": ["0"], "r²SCAN": ["0"]}}, "charge_transition_levels_eV": {"bare": {"0/−1": {"HSE06": 1.73, "HISS": 2.1, "TASK": 1.83, "r²SCAN": 1.35}}, "passivated": "No deep level was found."}, "agreement_of_the_functionals": {"spread_of_the_binding_energy_at_mid-gap": "0.13 eV, or 3% of HSE06's binding energy", "all_give_the_reaction_with_the_elements_one_sign": true, "all_give_one_effect_on_the_gap": true}, "bare_at_mid-gap_in_HSE06": [{"charge": "+1", "net_spin_moment_mu_B": 0, "atoms": [{"atom": "Si126", "bonds_angstrom": {"O208": 1.567, "O204": 1.585, "O172": 1.593, "O168": 1.815}, "bond_angles_degrees": [101.8, 105.2, 109.5, 112.2, 113.9, 114.4], "iao_charge": 1.84, "iao_charge_in_the_clean_stack": 1.58}], "new_bonds_angstrom": {"Si126–O168": 1.81}, "largest_move_of_a_host_atom_angstrom": {"within 5 Å": 1.83, "beyond": 0.72}, "included_correction_for_periodic_images_eV": 0.11}], "passivated_in_HSE06": [{"charge": "0", "net_spin_moment_mu_B": 0, "atoms": [{"atom": "Si126", "bonds_angstrom": {"H127": 1.462, "O208": 1.597, "O172": 1.614, "O204": 1.63}, "bond_angles_degrees": [106.9, 107.9, 109.7, 110.2, 110.3, 111.7], "iao_charge": 1.58, "iao_charge_in_the_clean_stack": 1.58}, {"atom": "H127", "bonds_angstrom": {"Si126": 1.462}, "iao_charge": -0.17, "iao_charge_in_the_clean_stack": -0.17}], "distances_across_the_defect_angstrom": {"Si126–H127": 1.46}, "largest_move_of_a_host_atom_angstrom": {"within 5 Å": 0.0, "beyond": 0.0}, "included_correction_for_periodic_images_eV": 0.0, "near_atoms_angstrom": {"H127": [-0.06, 0.68, -0.26], "Si126": [0.06, -0.68, 0.26], "O208": [-1.4, -1.32, 0.46], "O172": [0.78, -0.68, 1.7], "O204": [0.88, -1.65, -0.77], "O194": [0.29, -0.43, -2.96], "Si139": [0.51, -1.87, -2.32], "O164": [1.42, 2.78, 0.91], "Si143": [2.22, -0.75, 2.37], "Si147": [-2.64, -2.31, 0.55], "O212": [3.16, 0.46, 1.84], "O210": [-0.89, -2.67, -2.48], "O218": [-0.78, 2.82, 2.37], "O206": [-1.38, 3.24, -1.69], "Si132": [0.97, 0.8, -3.73], "O190": [2.3, 1.23, -2.95], "Si145": [0.75, 3.33, 2.28], "O199": [2.97, -2.14, 2.0], "O180": [-0.12, 1.98, -3.72]}}], "hydrogen's_vibrations_in_r²SCAN": {"charge": "0", "stretches_with_only_that_bond's_atoms_moving_per_cm": [{"bond": "Si126–H127", "length_angstrom": 1.462, "with_H": {"harmonic": 2335, "anharmonic_fundamental": 2271}, "with_D": {"harmonic": 1680, "anharmonic_fundamental": 1647}}], "harmonic_modes_of_its_H_with_all_other_atoms_held_per_cm": [823, 846, 2297], "their_zero_point_energy_eV": {"H": 0.246, "D": 0.174}}, "run_times": ["r²SCAN relaxation in our DFT code, 40 runs (230 to 232 atoms): 51 to 710 s each on 16 vCPUs (AMD EPYC, Intel Xeon).", "search of the defect's forms with the learned potential PET-MAD, 4 runs (230 to 232 atoms): 262 to 583 s each on 16 vCPUs (AMD EPYC, Intel Xeon).", "r²SCAN single point with a search for lower states in our DFT code, 8 runs (230 to 232 atoms): 117 to 1,405 s each on 16 vCPUs (AMD EPYC, Intel Xeon).", "r²SCAN rough single points on the proposed forms in our DFT code, 12 runs (230 to 232 atoms): 26 to 194 s each on 16 vCPUs (AMD EPYC, Intel Xeon).", "HSE06 relaxation in our DFT code, 6 runs (231 to 232 atoms): 279 to 745 s each on 16 vCPUs (AMD EPYC, Intel Xeon, Intel Xeon Platinum 8488C).", "HSE06 single point with a search for lower states in our DFT code, 4 runs (230 to 231 atoms): 31 to 43 s each on one H200.", "HSE06 relaxation in our DFT code, 3 runs (230 atoms): 14 to 30 s each on one H200.", "HISS single point with a search for lower states in our DFT code, 4 runs (230 to 231 atoms): 48 to 75 s each on one H200.", "TASK single point with a search for lower states in our DFT code, 4 runs (230 to 231 atoms): 124 to 415 s each on 16 vCPUs (AMD EPYC, Intel Xeon).", "relaxations with a learned potential, and not DFT, 7 runs (231 to 232 atoms): 7 to 19 s each on one shared H100.", "HSE06 single point with a search for lower states in our DFT code (231 atoms): 521 s on 32 vCPUs (AMD EPYC).", "HISS single point with a search for lower states in our DFT code (231 atoms): 1,669 s on 32 vCPUs (Intel Xeon).", "r²SCAN displacements of hydrogen in our DFT code (231 atoms): 378 s on 16 vCPUs (AMD EPYC 9R45).", "HSE06 single point with a search for lower states in our DFT code, 3 runs (232 atoms): 34 to 42 s each on one H100."]}